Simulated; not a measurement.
{"formula": "BaCu2O4", "space_group": "I4_1/a", "property": "phonon spectrum", "method": {"name": "harmonic phonons by finite displacements in r²SCAN", "program": "The DFT code for the forces and phonopy 4.13 for the interpolation, with our own scripts for the force constants and sums", "known_error": "In our tests of r²SCAN on insulators without moments, the highest optical frequency at Γ, without any longitudinal shift, was typically 1.3% from the measured one (91 crystals) and the entropy at 298 K 1.2% (62), with nine in ten within about 6 and 4%, but one soft polar mode was 30% too low."}, "notes": ["The force constants are from frozen waves at 4 distinct wavevectors, on a superlattice that is at least 12 Å across.", "The LO–TO splitting is from Born charges and ε∞ found by perturbation theory with r²SCAN.", "The optical frequencies at Γ are without the shift of the longitudinal modes.", "The sums over the modes are given whether or not the crystal survives to each temperature, and leave out anharmonicity and thermal expansion.", "An instability between the calculated wavevectors could be missed, as could a weak one to a uniform strain.", "The Debye temperature is that of a Debye spectrum with the same mean frequency, and can lie far from the usual one, which rests on the sound waves.", "The dispersion's lines are in the reciprocal axes of the conventional cell, and run from Γ up to the wave that doubles the primitive cell. A point with * is interpolated, which is least sure for the lowest branches, and can make a real mode imaginary. At ζ = 0 the longitudinal modes have their shift for that direction.", "Wavevectors q are in the reciprocal axes of the conventional cell.", "The remaining notes are on the crystal's structure and ground state.", "In our tests on oxides and fluorides of Cu or Ag that is beyond divalent, the gap in r²SCAN was typically 45 to 65% narrower than HSE06's, which may itself be too wide."], "caution": "The crystal's structure or ground state is in some doubt; see the notes after the results.", "structure": {"origin_choice": 2, "cell": {"a": 6.27, "c": 9.456}, "sites": [["Ba", "4a", 0, 0.25, 0.125], ["Cu", "8d", 0, 0, 0.5], ["O", "16f", 0.1462, 0.0058, 0.6682]], "relaxed_in": "r²SCAN", "starting_structure": "a calculated one, made by putting other elements into a structure from the Materials Project or the Crystallography Open Database and relaxing it with the learned potential PET-OMat"}, "values": {"has_imaginary_modes": false, "highest_frequency_cm-1": 676, "optical_frequencies_at_gamma_cm-1": [111, 116, 116, 119, 126, 126, 149, 169, 182, 184, 188, 200, 200, 239, 239, 271, 271, 284, 328, 328, 334, 359, 380, 419, 441, 441, 498, 538, 552, 552, 559, 577, 597, 597, 628, 640, 650, 650, 675], "highest_longitudinal_frequency_at_gamma_cm-1": 676, "frequencies_at_zone_boundary_cm-1": {"q = (0, 0, 1)": [55, 55, 89, 89, 96, 96, 131, 131, 139, 139, 167, 167, 187, 187, 215, 215, 224, 224, 290, 290, 298, 298, 331, 331, 333, 333, 472, 472, 493, 493, 513, 513, 522, 522, 600, 600, 625, 625, 658, 658, 667, 667], "q = (1/2, 0, 1/2)": [57, 64, 79, 83, 92, 122, 126, 126, 153, 154, 162, 165, 169, 187, 190, 211, 236, 246, 278, 279, 289, 317, 332, 332, 347, 357, 445, 456, 484, 489, 508, 514, 553, 570, 574, 606, 612, 636, 642, 656, 663, 668], "q = (1/2, 1/2, 0)": [68, 68, 80, 80, 97, 97, 130, 130, 155, 155, 160, 160, 188, 188, 204, 204, 236, 236, 265, 265, 319, 319, 333, 333, 349, 349, 440, 440, 497, 497, 503, 503, 566, 566, 583, 583, 632, 632, 647, 647, 665, 665]}, "dispersion_cm-1": {"(ζ, 0, 0)": {"ζ = 0": [0, 0, 0, 111, 116, 116, 119, 126, 143, 149, 169, 182, 184, 188, 199, 200, 239, 239, 271, 277, 284, 328, 333, 334, 359, 380, 419, 441, 441, 498, 538, 552, 559, 565, 577, 597, 597, 628, 640, 650, 675, 676], "ζ = 1/2*": [50, 55, 75, 92, 93, 120, 124, 138, 140, 145, 157, 163, 184, 188, 197, 210, 237, 250, 265, 275, 298, 329, 334, 335, 343, 350, 438, 455, 470, 482, 525, 534, 549, 558, 581, 601, 613, 637, 639, 650, 668, 670], "ζ = 1": [55, 55, 89, 89, 96, 96, 131, 131, 139, 139, 167, 167, 187, 187, 215, 215, 224, 224, 290, 290, 298, 298, 331, 331, 333, 333, 472, 472, 493, 493, 513, 513, 522, 522, 600, 600, 625, 625, 658, 658, 667, 667]}, "(ζ, ζ, 0)": {"ζ = 0": [0, 0, 0, 111, 116, 116, 119, 126, 143, 149, 169, 182, 184, 188, 199, 200, 239, 239, 271, 277, 284, 328, 333, 334, 359, 380, 419, 441, 441, 498, 538, 552, 559, 565, 577, 597, 597, 628, 640, 650, 675, 676], "ζ = 1/4*": [42, 43, 82, 88, 102, 104, 123, 135, 138, 153, 166, 171, 180, 189, 194, 214, 242, 250, 254, 275, 293, 330, 334, 336, 350, 366, 428, 442, 463, 488, 528, 540, 566, 566, 571, 592, 614, 632, 636, 655, 667, 672], "ζ = 1/2": [68, 68, 80, 80, 97, 97, 130, 130, 155, 155, 160, 160, 188, 188, 204, 204, 236, 236, 265, 265, 319, 319, 333, 333, 349, 349, 440, 440, 497, 497, 503, 503, 566, 566, 583, 583, 632, 632, 647, 647, 665, 665]}, "(0, 0, ζ)": {"ζ = 0": [0, 0, 0, 116, 116, 119, 125, 126, 126, 149, 169, 182, 184, 189, 199, 199, 239, 239, 271, 271, 284, 328, 328, 334, 367, 380, 419, 441, 441, 498, 538, 552, 552, 559, 578, 597, 597, 640, 650, 650, 664, 675], "ζ = 1/2*": [37, 37, 89, 104, 107, 107, 134, 142, 142, 143, 157, 157, 163, 181, 187, 222, 247, 247, 273, 280, 280, 324, 328, 328, 352, 355, 453, 453, 456, 499, 524, 536, 536, 544, 597, 599, 599, 644, 659, 659, 660, 664], "ζ = 1": [55, 55, 89, 89, 96, 96, 131, 131, 139, 139, 167, 167, 187, 187, 215, 215, 224, 224, 290, 290, 298, 298, 331, 331, 333, 333, 472, 472, 493, 493, 513, 513, 522, 522, 600, 600, 625, 625, 658, 658, 667, 667]}}, "density_of_states": {"bin_width_cm-1": 40, "percent_of_modes": [1, 6, 8, 10, 10, 5, 6, 5, 10, 1, 1, 6, 6, 5, 6, 6, 9]}, "mean_frequency_cm-1": 339, "mean_frequency_by_element_cm-1": {"Ba": 106, "Cu": 271, "O": 430}, "debye_temperature_of_the_mean_frequency_K": 650, "widest_gap_cm-1": 39, "branch_groups": [{"branches": 26, "range_cm-1": [0, 380], "kinetic_energy_percent": {"O": 39, "Cu": 38, "Ba": 23}}, {"branches": 16, "range_cm-1": [419, 676], "kinetic_energy_percent": {"O": 87, "Cu": 13}}], "zero_point_energy_meV_per_atom": 63.0, "vibrational_free_energy_meV_per_atom": {"50 K": 63, "100 K": 61, "200 K": 50, "298 K": 32, "600 K": -61, "1000 K": -240}, "vibrational_entropy_J_per_K_mol_atoms": {"50 K": 1.8, "100 K": 6.0, "200 K": 14.4, "298 K": 21.5, "600 K": 36.6, "1000 K": 48.8}, "isochoric_heat_capacity_J_per_K_mol_atoms": {"50 K": 3.7, "100 K": 8.8, "200 K": 15.7, "298 K": 19.4, "600 K": 23.2, "1000 K": 24.3}, "isochoric_specific_heat_at_298_K_J_per_g_K": 0.414, "mean_on_site_force_constant_N_per_m": {"Ba": 109, "Cu": 380, "O": 204}, "rms_displacement_along_one_axis_at_298_K_Å": {"Ba": 0.091, "Cu": 0.076, "O": 0.096}, "rms_displacement_along_one_axis_at_0_K_Å": {"Ba": 0.037, "Cu": 0.038, "O": 0.058}, "rms_displacement_by_axis_at_298_K_Å": {"Ba": {"c": 0.089, "perpendicular to c": 0.092}, "Cu": {"c": 0.064, "perpendicular to c": 0.081}, "O": {"c": 0.082, "perpendicular to c": 0.103}}}, "ground_state": {"method": "r²SCAN", "program": "dft", "energy_above_hull_meV_per_atom": 42, "magnetic_order": "none"}, "notes_on_the_results": {"notes": ["The zone's boundary is listed only where a wave doubles the cell. The softest mode there has 55% of its kinetic energy on Ba, 24% on O and 21% on Cu, and moves the atoms mostly perpendicular to c.", "The remaining notes are on the crystal's structure and ground state.", "The crystal lies 42 meV per atom above another structure of this formula, one from our own calculations in space group Cmmm."]}, "run_times": {"this_property": ["r²SCAN single point (14 atoms, 128 k-points): 13 s on 4 vCPUs (AMD EPYC).", "r²SCAN single point, 55 runs: from 11 s (14 atoms, 128 k-points) to 37 s (28 atoms, 64 k-points) on 16 vCPUs, summing to 19 min.", "r²SCAN DFPT permittivity and Born charges with their ground state (14 atoms, 5×5×5 k-mesh, further k-points of its own for the field's response): 13 s on 16 vCPUs (AMD EPYC).", "phonopy, phonon spectrum and thermal properties from given force constants (14 atoms): 7 s on 4 vCPUs (AMD EPYC).", "phonopy, phonon density of states from given force constants (14 atoms): 4 s on 4 vCPUs (AMD EPYC).", "phonopy, phonon dispersion from given force constants (14 atoms): 1 s on 4 vCPUs (AMD EPYC).", "Together these used 5.2 vCPU-hours."]}}